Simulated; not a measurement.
{"material": "amorphous Si₃N₄", "defect": "N vacancy", "method": "These results are calculated by density functional theory, in the hybrid HSE06 unless a key names another functional. The film is modelled by 6 periodic cells, with no surface, which were chosen from 32 for a low energy, a wide gap and few dangling bonds. First learned NEP potentials quenched them from the melt at about 20 K/ps and a chosen density, with springs against gas molecules, and the learned PET-MAD-S 1.6 annealed those. r²SCAN then aged each by keeping whichever of over 100 local disturbances lowered it, and r²SCAN+rVV10 relaxed it to zero stress. Plain r²SCAN then relaxed its atoms once more. Each site is a random N atom of a cell. The film only relaxes about the defect, and isn't melted or annealed with it. The search can move the defect by a bond or more, and to another place at each charge. Our plane-wave PAW DFT code relaxed each charge at fixed volume and spin, first in r²SCAN (500 eV) from distorted starts and from the neighbouring charges' structures, and then in HSE06 (450 eV) from the best of those, and at some sites also from the bond that two holes make in the cell with nothing added, at Γ. Spin–orbit coupling and zero-point motion are left out. Charged cells have Kumagai and Oba's correction, and vertical levels that of Gake et al., both in our own code, with the film's dielectric constants from perturbation theory in r²SCAN, at Γ in one to three of its cells. A carrier that is trapped away from the defect gets a point charge of its own, even in a neutral cell. Where such a neutral has one pair and no spin, the defect's point charge is shifted by the dipole of the ions' moves. With a distant carrier the correction is rough, and can be off by more than the error stated below.", "known_error": "In our tests, mostly on vacancies, H and main-group guests in oxides and nitrides, a site's thermodynamic level in HSE06 moved by 0.05 eV in VASP at the same structures (root mean square), by 0.2 in a cell four times as large, and by 0.2 with 60% more starts, which moved a mean of six sites by 0.1. Most hardly moved, and a few by 1 eV or more. Those starts moved HSE06's vertical levels by 0.4 eV, and formation energies in both HSE06 and r²SCAN by 0.2, apart from two sites in Si₃N₄. Where we compared them, HSE06's gaps of such cells lay from about 1.5 eV under measured ones (SiO₂ and AlN) to about 1 over (Nb₂O₅), so whether a level near an edge is in a real film's gap isn't settled.", "check_against_measurements": "We found no measured level of an identified defect in an amorphous nitride. In HSE06, eleven vertical levels in amorphous oxides were 0.9 eV from measured absorption, photoemission and detrapping energies (root mean square), which misses our bar of 0.6, though an absorption also has the attraction that these leave out. The error in a change was 1.2 eV, against 2.1 for predicting none. HSE06's thermodynamic levels in two silicate glasses failed against redox potentials in melts: under 80% of pairs were in order, and changes were worse than predicting none. A melt compensates each charge and these cells don't, and the errors follow the defect's charge, by about 1 eV for each unit.", "warnings": ["Some of these results are doubtful; see the notes after them."], "definitions": "A level is the Fermi level at which two relaxed charges are equal in energy, whatever barrier lies between them. A vertical level keeps the atoms of its first charge, and has no attraction between electron and hole. Each method's edges are its own highest filled and lowest empty levels of the same cell with nothing added. They can be tail states, and they and the film's own traps can lie on the miscoordinated atoms that a fast quench leaves. U is the level at which a charge gains an electron less that at which it loses one. It is given only at sites where every carrier is on or beside the defect, so its mean needn't be the difference of the mean levels. A carrier counts as spread if under about half of it lies in a sphere of 15 atoms' volume. So small a cell can't hold a shallow, hydrogen-like state. A state with no unpaired electron is spin-restricted. Each method has its own state of each charge, which is the lowest that it found before any correction, except that one with a spread carrier has to be 0.7 eV lower to count, and one with a carrier trapped elsewhere 0.5 eV. Charges that weren't tried can be lower, as the film itself can trap further carriers. A bond is any contact within 0.45 Å of the covalent radii's sum that no third atom bridges at over 80°. But two cations, or two anions, that have two N or O neighbours in common count as bonded only if they share a filled orbital near the gap. Formation energies have the Fermi level at the method's own valence edge, and exchange atoms with N₂ molecules. They leave out what the glass itself gained, where undoing the defect shows a gain. That as first relaxed is of the vacancy where it was made, with no search. An atom's spin or share is that in its Voronoi cell. Where a state lists contacts between the film's cations, two that have an N or O neighbour in common appear only if they share a filled orbital near the gap. A real bond can be missing from that list.", "charges_tried": ["+3", "+2", "+1", "0", "−1"], "site": "4 of 12", "place_angstrom": [9.58, 3.28, 4.01], "bonds_of_the_N_that_was_there_in_r2scan": "Si at 1.63, Si at 1.65 Å", "the_host_cells_atoms_by_number_of_bonds_in_r2scan": {"N": {"2": 3, "3": 56, "4": 5}, "Si": {"4": 46, "5": 2}}, "structure_before_relaxing_made_from_the_r2scan_host": {"lattice_angstrom": [[10.895, -0.11, -0.23], [-0.111, 10.593, 0.037], [-0.231, 0.037, 10.568]], "positions_angstrom": {"N1": [8.18, 4.23, 0.93], "N2": [6.52, 0.1, 9.46], "N3": [7.82, 9.2, 4.79], "N4": [3.16, 2.53, 0.58], "N5": [0.16, 4.86, 8.09], "N6": [5.73, 0.32, 6.84], "N7": [5.23, 3.56, 2.25], "N8": [5.9, 0.13, 4.06], "N9": [1.57, 10.33, 7.78], "N10": [7.11, 6.58, 0.59], "N11": [5.29, 4.15, 7.15], "N12": [2.09, 9.65, 10.44], "N13": [7.27, 9.54, 2.02], "N14": [4.32, 7.58, 6.56], "N15": [3.23, 3.65, 5.17], "N16": [2.48, 4.24, 2.72], "N17": [7.47, 2.34, 8.16], "N18": [1.25, 0.19, 2.22], "N19": [9.86, 2.35, 6.88], "N20": [9.54, 6.27, 9.98], "N21": [8.59, 1.46, 0.4], "N22": [4.88, 6.47, 9.06], "N23": [1.02, 7.09, 6.51], "N24": [4.81, 5.26, 4.49], "N25": [6.9, 1.74, 2.34], "N26": [1.92, 1.7, 6.45], "N27": [6.91, 8.38, 7.76], "N28": [8.71, 10.39, 7.96], "N29": [4.51, 9.2, 8.72], "N30": [4.66, 8.19, 0.63], "N31": [4.71, 6.1, 1.79], "N32": [8.92, 7.16, 2.11], "N33": [7.29, 5.13, 8.63], "N34": [2.18, 9.92, 4.8], "N35": [9.76, 3.53, 9.56], "N36": [10.87, 2.75, 1.55], "N37": [7.17, 5.26, 3.31], "N38": [8.37, 8.78, 10.25], "N39": [5.85, 2.62, 10.38], "N40": [7.79, 4.11, 5.99], "N41": [1.22, 1.8, 4.05], "N42": [1.27, 2.48, 8.97], "N43": [5.33, 8.03, 3.6], "N44": [9.33, 7.93, 6.5], "N45": [3.6, 4.05, 9.38], "N46": [-0.28, 8.82, 8.97], "N47": [2.66, 8.55, 2.48], "N48": [1.31, 4.8, 0.21], "N49": [10.42, 10.21, 5.78], "N50": [2.99, 6.85, 4.39], "N51": [9.47, 0.51, 3.03], "N52": [5.72, 2.46, 4.88], "N53": [2.82, 5.52, 7.28], "N54": [0.02, 5.5, 2.73], "N55": [2.38, 7.81, 8.79], "N56": [3.78, 1.49, 3.0], "N57": [8.13, 1.24, 5.53], "N58": [3.88, 1.31, 8.79], "N59": [9.49, 5.95, 4.81], "N60": [0.95, 4.51, 5.32], "N61": [0.29, 7.95, 4.06], "N62": [0.25, 8.2, 1.18], "N63": [6.75, 6.78, 5.57], "Si64": [7.53, 9.54, 8.91], "Si65": [2.08, 3.61, 10.06], "Si66": [6.29, 0.96, 5.51], "Si67": [5.5, 5.11, 2.94], "Si68": [5.27, 7.87, 7.98], "Si69": [10.62, 7.15, 2.35], "Si70": [8.03, 5.71, 1.96], "Si71": [4.94, 7.01, 5.02], "Si72": [5.34, 6.65, 0.23], "Si73": [1.35, 0.1, 6.06], "Si74": [7.65, 8.09, 6.18], "Si75": [7.79, 5.53, 4.99], "Si76": [4.2, 5.05, 8.19], "Si77": [5.13, 0.16, 8.33], "Si78": [10.46, 7.28, 5.35], "Si79": [6.63, 3.06, 1.33], "Si80": [-0.21, 3.17, 8.38], "Si81": [4.85, 3.74, 5.55], "Si82": [8.1, 0.59, 1.91], "Si83": [1.75, 2.88, 5.28], "Si84": [2.38, 0.58, 3.5], "Si85": [2.02, 8.28, 4.08], "Si86": [7.11, 1.65, 9.69], "Si87": [3.44, 8.7, 9.91], "Si88": [10.62, 5.05, 9.49], "Si89": [6.99, 3.97, 7.55], "Si90": [8.9, 2.9, 5.45], "Si91": [9.89, 9.35, 7.28], "Si92": [9.53, 2.9, 0.5], "Si93": [7.93, 5.56, 10.0], "Si94": [7.91, 8.21, 1.15], "Si95": [9.12, -0.08, 4.68], "Si96": [0.98, 4.37, 1.87], "Si97": [1.35, 9.15, 8.96], "Si98": [4.19, 7.75, 2.26], "Si99": [2.68, 7.22, 7.19], "Si100": [3.54, 2.98, 2.14], "Si101": [11.0, 1.32, 2.58], "Si102": [2.93, 5.1, 4.26], "Si103": [5.48, 1.63, 3.37], "Si104": [6.51, 9.3, 3.63], "Si105": [1.56, 9.36, 1.39], "Si106": [1.18, 5.39, 6.84], "Si107": [2.27, 1.35, 8.1], "Si108": [10.42, 4.69, 4.07], "Si109": [8.53, 1.32, 7.27], "Si110": [9.9, 7.98, 10.1], "Si111": [4.21, 2.55, 9.93]}}, "gap_in_hse06_ev": 4.14, "gap_in_r2scan_ev": 3.26, "levels": [{"charges": "+3/+2", "above_valence_edge_in_hse06_ev": -0.24, "below_conduction_edge_in_hse06_ev": 4.38, "above_valence_edge_in_r2scan_ev": -1.12, "notes_on_hse06": ["Here it lies below the valence edge, so charge +3 is at best metastable.", "Here a carrier lies mainly on the film's atoms beyond the defect's first neighbours at charge +3 and +2, in a trap that the film has anyway or that the defect made, or the defect has moved."]}, {"charges": "+2/+1", "above_valence_edge_in_hse06_ev": 0.1, "below_conduction_edge_in_hse06_ev": 4.04, "above_valence_edge_in_r2scan_ev": -0.42, "notes_on_hse06": ["Here a carrier lies mainly on the film's atoms beyond the defect's first neighbours at charge +2, in a trap that the film has anyway or that the defect made, or the defect has moved."]}, {"charges": "+1/0", "above_valence_edge_in_hse06_ev": 2.29, "below_conduction_edge_in_hse06_ev": 1.85, "above_valence_edge_in_r2scan_ev": 1.57}, {"charges": "0/−1", "above_valence_edge_in_hse06_ev": 1.76, "below_conduction_edge_in_hse06_ev": 2.38, "above_valence_edge_in_r2scan_ev": 1.22}, {"charges": "+1/−1", "above_valence_edge_in_hse06_ev": 2.02, "below_conduction_edge_in_hse06_ev": 2.11, "above_valence_edge_in_r2scan_ev": 1.4}], "vertical_levels": [{"from_charge": "+1", "to_charge": "0", "above_valence_edge_in_hse06_ev": 3.72, "below_conduction_edge_in_hse06_ev": 0.42}, {"from_charge": "0", "to_charge": "+1", "above_valence_edge_in_hse06_ev": 0.53, "below_conduction_edge_in_hse06_ev": 3.6}, {"from_charge": "0", "to_charge": "−1", "above_valence_edge_in_hse06_ev": 2.99, "below_conduction_edge_in_hse06_ev": 1.15}, {"from_charge": "−1", "to_charge": "0", "above_valence_edge_in_hse06_ev": 0.8, "below_conduction_edge_in_hse06_ev": 3.34}], "u_by_charge_in_hse06_ev": {"0": -0.53}, "neutral_formation_energy_as_first_relaxed_in_hse06_ev": 2.6, "neutral_formation_energy_as_first_relaxed_in_r2scan_ev": 2.72, "states_in_hse06": [{"charge": "+3", "unpaired_electrons": 0, "carriers": "some trapped elsewhere in the film", "formation_energy_in_hse06_ev": 0.45, "formation_energy_in_r2scan_ev": 2.69, "correction_included_in_hse06_ev": 1.7, "new_bonds_between_anions": ["N6–N17 at 1.53 Å"], "shortest_new_or_shortened_unbridged_contacts_between_the_films_cations": ["Si90–Si108 at 2.38 Å"], "trapped_pairs": [{"what": "two holes, in a new bond", "mainly_on": [{"atom": "N6", "from_where_the_vacancy_was_made_angstrom": 5.2, "bonds": "N at 1.53, Si at 1.72, Si at 1.79 Å"}, {"atom": "N17", "from_where_the_vacancy_was_made_angstrom": 4.8, "bonds": "N at 1.53, Si at 1.81, Si at 1.92, Si at 2.00 Å"}]}], "other_minima": [{"uncorrected_energy_over_this_in_hse06_ev": 0.88, "unpaired_electrons": 0, "carriers": "on or beside the defect"}], "unpaired_electrons_tried_in_either_method": [0], "starts": {"HSE06": 3, "r²SCAN": 11}, "largest_force_ev_per_angstrom": 0.022, "relaxed_positions_of_atoms_that_moved_over_0.15_angstrom": {"N6": [6.22, 1.04, 7.23], "N8": [5.88, 0.15, 4.28], "N10": [7.06, 6.73, 0.35], "N17": [7.17, 2.02, 7.92], "N29": [4.48, 9.3, 8.52], "N33": [7.26, 4.77, 8.84], "N37": [7.35, 5.16, 3.35], "N54": [-0.36, 5.3, 2.8], "N60": [0.81, 4.32, 5.5], "Si66": [6.44, 1.16, 5.53], "Si67": [5.66, 5.17, 2.85], "Si70": [8.64, 5.4, 2.25], "Si77": [5.18, 0.25, 8.45], "Si90": [8.99, 3.01, 5.54], "Si102": [3.06, 5.17, 4.1], "Si108": [10.34, 4.55, 4.32]}}, {"charge": "+2", "unpaired_electrons": 1, "carriers": "some trapped elsewhere in the film", "lowest_of_the_charges_tried_at_fermi_levels": "below 0.10 eV", "formation_energy_in_hse06_ev": 0.21, "formation_energy_in_r2scan_ev": 1.57, "correction_included_in_hse06_ev": 0.67, "shortest_new_or_shortened_unbridged_contacts_between_the_films_cations": ["Si90–Si108 at 2.46 Å"], "atoms_with_most_spin": [{"atom": "N6", "spin": 0.74, "from_where_the_vacancy_was_made_angstrom": 5.5, "bonds": "Si at 1.65, Si at 1.70 Å"}, {"atom": "N17", "spin": 0.13, "from_where_the_vacancy_was_made_angstrom": 4.7, "bonds": "Si at 1.73, Si at 1.75, Si at 1.82 Å"}], "other_minima": [{"uncorrected_energy_over_this_in_hse06_ev": 1.38, "unpaired_electrons": 1, "carriers": "on or beside the defect"}, {"uncorrected_energy_over_this_in_hse06_ev": 1.68, "unpaired_electrons": 1}], "unpaired_electrons_tried_in_either_method": [1], "starts": {"HSE06": 4, "r²SCAN": 22}, "largest_force_ev_per_angstrom": 0.031, "relaxed_positions_of_atoms_that_moved_over_0.15_angstrom": {"N6": [5.9, 0.44, 6.91], "N54": [-0.08, 5.42, 2.81], "N60": [0.8, 4.35, 5.46], "Si66": [6.4, 1.07, 5.47], "Si90": [9.01, 3.02, 5.47]}}, {"charge": "+1", "unpaired_electrons": 0, "carriers": "on or beside the defect", "lowest_of_the_charges_tried_at_fermi_levels": "above 0.10 eV and below 2.02 eV", "formation_energy_in_hse06_ev": 0.31, "formation_energy_in_r2scan_ev": 1.15, "correction_included_in_hse06_ev": 0.14, "shortest_new_or_shortened_unbridged_contacts_between_the_films_cations": ["Si90–Si108 at 2.47 Å"], "unpaired_electrons_tried_in_either_method": [0, 2], "starts": {"HSE06": 1, "r²SCAN": 19}, "largest_force_ev_per_angstrom": 0.015, "relaxed_positions_of_atoms_that_moved_over_0.15_angstrom": {"N54": [-0.08, 5.42, 2.82], "N60": [0.8, 4.35, 5.46], "Si108": [10.35, 4.62, 4.2]}}, {"charge": "0", "unpaired_electrons": 1, "carriers": "on or beside the defect", "formation_energy_in_hse06_ev": 2.6, "formation_energy_in_r2scan_ev": 2.72, "shortest_new_or_shortened_unbridged_contacts_between_the_films_cations": ["Si90–Si108 at 2.47 Å", "Si70–Si108 at 2.51 Å"], "atoms_with_most_spin": [{"atom": "Si70", "spin": 0.28, "from_where_the_vacancy_was_made_angstrom": 2.8, "bonds": "N at 1.70, N at 1.76, N at 1.82, Si at 2.51 Å"}, {"atom": "N54", "spin": 0.17, "from_where_the_vacancy_was_made_angstrom": 2.9, "bonds": "Si at 1.73, Si at 1.82, Si at 1.91 Å"}, {"atom": "Si108", "spin": 0.14, "from_where_the_vacancy_was_made_angstrom": 1.5, "bonds": "N at 1.73, N at 1.78, N at 1.91, Si at 2.47, Si at 2.51 Å"}, {"atom": "Si90", "spin": 0.12, "from_where_the_vacancy_was_made_angstrom": 1.6, "bonds": "N at 1.73, N at 1.78, N at 1.88, Si at 2.47 Å"}], "unpaired_electrons_tried_in_either_method": [1], "starts": {"HSE06": 1, "r²SCAN": 19}, "largest_force_ev_per_angstrom": 0.038, "relaxed_positions_of_atoms_that_moved_over_0.15_angstrom": {"N10": [7.05, 6.75, 0.39], "N32": [8.93, 7.02, 2.09], "N33": [7.26, 5.02, 8.79], "N60": [0.77, 4.35, 5.4], "Si70": [8.61, 5.31, 2.4], "Si93": [7.85, 5.65, 10.11], "Si102": [3.05, 5.14, 4.15], "Si108": [10.26, 4.58, 4.13]}}, {"charge": "−1", "unpaired_electrons": 0, "carriers": "on or beside the defect", "lowest_of_the_charges_tried_at_fermi_levels": "above 2.02 eV", "formation_energy_in_hse06_ev": 4.36, "formation_energy_in_r2scan_ev": 3.94, "correction_included_in_hse06_ev": 0.19, "shortest_new_or_shortened_unbridged_contacts_between_the_films_cations": ["Si70–Si108 at 2.32 Å", "Si90–Si108 at 2.53 Å"], "unpaired_electrons_tried_in_either_method": [0], "starts": {"HSE06": 1, "r²SCAN": 25}, "largest_force_ev_per_angstrom": 0.056, "relaxed_positions_of_atoms_that_moved_over_0.15_angstrom": {"N10": [7.05, 6.74, 0.4], "N32": [8.96, 6.95, 2.08], "N33": [7.25, 5.02, 8.8], "N36": [10.81, 2.82, 1.69], "N54": [0.31, 5.62, 2.79], "N60": [0.77, 4.37, 5.35], "Si70": [8.59, 5.22, 2.46], "Si90": [9.02, 3.0, 5.5], "Si93": [7.85, 5.63, 10.13], "Si94": [7.93, 8.05, 1.18], "Si108": [10.22, 4.63, 3.99]}}], "notes_on_the_results": {"warnings": ["In Si₃N₄, in both HSE06 and r²SCAN, a longer search lowered a few sites of defects in place of N by 2 eV or more, as the network rebonded about them, so these formation energies are the least settled."]}}